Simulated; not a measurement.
{"material": "amorphous SiO₂/largely crystalline HfO₂ with an oxide layer of 50% Ra and 50% Zr", "family": "dipole layers between amorphous silica and largely crystalline hafnia", "design": {"dopant": "Zr", "codopant": "Ra", "share": 50}, "added_cations_1e14_per_cm2": {"Ra": 3.63, "Zr": 3.63}, "method": "Learned potentials made this structure. NEP89 quenched the two films, and PET-MAD relaxed them, and then, with every mass set to 25 u, melted the middle of the stack at 5000 K, held it at 3200 K for 4.5 ps, cooled it to 1400 K in 9 ps and then to 100 K, and relaxed it. r²SCAN at 500 eV (PAW, Γ point, dipole correction) then relaxed it for up to 12 steps, towards 0.12 eV/Å. Atoms tagged 0 stayed where the potentials put them, and those tagged 2 moved as one body. The undoped stacks' and crystalline oxides' values were calculated beforehand in the DFT code, with the same PAW files. A threshold shift is the vacuum step of a blank, which is the same stack with a layer of HfO₂, less this stack's.", "check_against_measurements": "This method missed its check: for six elements, differences between mean shifts were 0.32 V off, where 0.25 was allowed and predicting no change gives 0.44. That supports a large change's direction, and not its size. The other quantities are unchecked. No measured shift was compared for Ra. No measured shift was compared for Zr.", "limits": "There is no silicon channel, gate metal or fixed charge, and the layer was put at the interface by hand. The potentials have no explicit long-range electrostatics. PET-MAD's energies favour large dipoles more than r²SCAN's do, so it probably exaggerates differences between layers. The slab's free faces can set its gap. The melt's height is fixed by an assumed volume for each oxide, which the added thickness mostly repeats.", "note": "This is one small glass. Its step scatters from glass to glass by 0.6 to 1.2 V, depending on the layer, so only the mean of many is a prediction. A state's shares are as the DFT code divides it among the atoms, and another division would give other shares.", "zero_of_the_shifts": "The blank only adds HfO₂ to HfO₂, which should shift nothing, yet its vacuum step lies 0.26 ± 0.05 V from that of the stack with no layer, for an unknown cause. So the zero of these shifts is unsure by about that much, and those from the blank were mostly more negative than the measured ones.", "threshold_shift_of_all_cells_V": {"mean": -0.737, "standard_error": 0.071, "cells": 128, "mean_from_the_stack_with_no_layer": -0.472}, "r2SCAN": {"vacuum_step_hafnia_less_silica_eV": -0.006, "slab_gap_eV": 4.076, "highest_filled_state_shares": {"O": 0.95, "Si": 0.0, "Hf": 0.05, "Zr": 0.0, "Ra": 0.0}, "lowest_empty_state_shares": {"O": 0.66, "Si": 0.2, "Hf": 0.03, "Zr": 0.05, "Ra": 0.06}, "threshold_shift_V": -1.514, "largest_force_left_eV_per_angstrom": 1.898, "dopants": {"Ra": {"effective_coordination_number": 5.19, "oxygen_bond_angstrom": 2.758, "share_of_its_oxygens_on_Si": 0.2, "share_of_its_oxygens_on_Hf": 0.5}, "Zr": {"effective_coordination_number": 4.67, "oxygen_bond_angstrom": 2.045, "share_of_its_oxygens_on_Si": 0.07, "share_of_its_oxygens_on_Hf": 0.53}}, "Si_O_Si_bridges": 48, "oxygens_on_one_Si": 1, "O_O_bonds": 0}, "structure_from_the_learned_potentials": {"cell_angstrom": [10.5, 10.5, 30.0], "elements": "O Si O Si O O O Si O O Si Si O O Si Si O Si O Si O O O O O O Si O O Si Si O Si O O O O O O O O O Si O Si Si Si Si O O O O O O O O Si Si O O O O Si Si O O Si O O O O Si O O Hf O Hf O O O O O O O Hf Hf O Hf O O O O O O O O O O O Hf O Hf O O O Hf Hf O Hf O Hf O O O O Hf O O O O O Hf Hf Hf O Hf O Hf O O O O O Hf Hf O Hf Hf Hf O Hf O Hf O O Zr Ra O O O Ra O Ra O Zr Ra O Zr O O O Zr O O", "tags": "10011010111001110001011000111001110010000001100101111000100010110011111012112111111111122212211122222221211122212221212122211111222121122221112211111111111111111111", "positions_angstrom": [[6.101, 1.281, 12.283], [8.084, 5.656, 6.708], [2.458, 1.23, 7.904], [0.584, 1.645, 12.016], [4.079, 6.085, 10.033], [4.621, 7.228, 5.613], [2.528, 3.146, 9.947], [8.967, 0.831, 7.292], [4.096, 7.189, 12.393], [5.763, 8.059, 10.508], [2.914, 3.416, 11.487], [7.81, 8.662, 6.91], [7.625, 8.585, 8.543], [8.375, 6.794, 10.646], [3.15, 6.364, 11.331], [6.568, 9.144, 9.619], [8.011, 5.58, 8.336], [2.859, 3.557, 5.875], [8.404, 7.239, 6.381], [8.332, 6.767, 12.26], [5.014, 1.647, 7.351], [10.037, 9.332, 14.649], [9.826, 2.751, 12.168], [6.356, 9.006, 6.278], [0.539, 3.223, 8.073], [4.599, 8.04, 8.076], [5.952, 2.59, 11.258], [9.243, 4.371, 10.217], [6.742, 6.797, 12.654], [5.016, 5.669, 6.027], [3.93, 6.607, 8.503], [7.316, 10.061, 10.745], [1.239, 7.398, 9.328], [2.666, 4.953, 11.96], [9.648, 1.973, 6.344], [4.716, 5.544, 7.605], [0.84, 1.03, 10.528], [10.43, 6.488, 9.06], [6.643, 5.344, 5.943], [5.637, 10.237, 8.866], [2.336, 6.854, 8.26], [2.965, 3.714, 7.487], [6.07, 1.26, 8.498], [7.219, 3.465, 11.783], [5.587, 7.787, 12.102], [10.417, 3.417, 6.554], [4.815, 8.59, 6.547], [9.702, 9.607, 12.989], [9.85, 0.458, 8.587], [9.926, 9.55, 11.22], [5.096, 3.598, 17.266], [1.933, 2.498, 12.4], [1.837, 7.176, 10.849], [3.967, 4.629, 5.28], [7.546, 1.38, 7.851], [0.984, 8.976, 9.152], [6.908, 10.324, 12.276], [3.644, 0.997, 6.762], [3.87, 9.921, 6.332], [9.304, 4.615, 6.323], [4.533, 3.194, 11.706], [1.226, 3.705, 5.572], [9.037, 5.838, 9.529], [8.812, 3.909, 11.685], [8.76, 9.914, 6.505], [3.258, 1.998, 5.515], [0.091, 10.2, 9.867], [5.822, 9.24, 12.823], [6.009, 2.288, 9.725], [8.912, 5.245, 12.661], [0.253, 0.498, 13.081], [2.073, 2.758, 8.439], [10.326, 2.458, 19.041], [3.237, 9.138, 22.898], [8.577, 3.74, 19.321], [8.445, 7.75, 21.017], [1.485, 8.023, 23.184], [3.235, 7.693, 19.055], [10.198, 10.267, 19.003], [8.534, 6.673, 16.235], [7.192, 3.939, 14.868], [8.495, 5.239, 20.745], [4.953, 2.5, 21.025], [10.201, 7.717, 19.045], [3.231, 1.079, 20.604], [3.23, 6.364, 20.585], [4.964, 10.487, 20.813], [10.236, 0.11, 24.286], [8.484, 4.208, 24.712], [4.983, 4.207, 24.72], [5.144, 8.882, 17.199], [8.487, 1.402, 24.661], [1.487, 9.462, 24.71], [5.053, 7.749, 20.962], [6.761, 4.968, 18.891], [1.479, 7.752, 20.974], [10.234, 9.138, 22.897], [8.484, 9.46, 24.712], [4.985, 6.651, 24.663], [3.236, 5.358, 24.288], [10.232, 1.361, 22.702], [3.237, 0.107, 24.289], [1.482, 6.652, 24.655], [8.513, 10.496, 20.876], [1.481, 1.403, 24.659], [10.251, 1.116, 20.59], [10.262, 6.371, 20.559], [8.542, 2.511, 21.015], [6.735, 0.108, 24.289], [3.238, 3.888, 22.898], [8.483, 2.772, 23.186], [6.754, 10.15, 19.093], [6.731, 3.889, 22.899], [3.237, 1.361, 22.706], [4.986, 9.459, 24.716], [1.495, 3.783, 19.503], [6.73, 6.612, 22.707], [6.846, 7.611, 18.918], [6.733, 9.14, 22.896], [1.491, 2.508, 21.071], [10.235, 6.61, 22.702], [8.484, 8.023, 23.186], [6.734, 5.357, 24.29], [1.447, 9.029, 19.237], [3.259, 10.206, 18.979], [8.555, 9.074, 19.418], [4.998, 5.235, 20.719], [4.956, 9.046, 19.329], [1.488, 4.21, 24.712], [3.236, 6.611, 22.705], [4.988, 1.402, 24.665], [1.489, 10.485, 20.76], [8.486, 6.649, 24.656], [4.966, 3.712, 19.33], [6.759, 6.328, 20.568], [10.236, 3.886, 22.897], [4.985, 8.021, 23.188], [1.487, 2.772, 23.185], [10.236, 5.358, 24.285], [8.503, 3.666, 17.256], [6.742, 1.093, 20.606], [6.751, 2.45, 19.135], [4.984, 2.771, 23.189], [6.734, 1.363, 22.705], [9.163, 7.939, 12.917], [10.223, 8.06, 16.183], [4.108, 1.032, 16.679], [5.828, 6.308, 16.235], [4.282, 2.677, 14.667], [0.835, 6.586, 15.507], [9.944, 4.621, 15.169], [1.51, 5.218, 20.919], [3.216, 6.698, 16.572], [6.527, 1.089, 15.495], [6.716, 4.575, 16.739], [8.956, 1.011, 16.427], [10.362, 4.955, 19.011], [6.048, 2.445, 14.228], [3.187, 2.445, 19.064], [8.227, 10.439, 13.157], [3.138, 4.975, 18.953], [6.884, 7.865, 16.914], [8.511, 9.115, 17.212], [1.312, 8.857, 17.177]]}, "structure_after_r2SCAN": {"cell_angstrom": [10.5, 10.5, 30.0], "elements": "O Si O Si O O O Si O O Si Si O O Si Si O Si O Si O O O O O O Si O O Si Si O Si O O O O O O O O O Si O Si Si Si Si O O O O O O O O Si Si O O O O Si Si O O Si O O O O Si O O Hf O Hf O O O O O O O Hf Hf O Hf O O O O O O O O O O O Hf O Hf O O O Hf Hf O Hf O Hf O O O O Hf O O O O O Hf Hf Hf O Hf O Hf O O O O O Hf Hf O Hf Hf Hf O Hf O Hf O O Zr Ra O O O Ra O Ra O Zr Ra O Zr O O O Zr O O", "tags": "10011010111001110001011000111001110010000001100101111000100010110011111012112111111111122212211122222221211122212221212122211111222121122221112211111111111111111111", "positions_angstrom": [[6.213, 1.331, 12.342], [8.084, 5.656, 6.708], [2.458, 1.23, 7.904], [0.589, 1.629, 11.949], [4.085, 6.081, 10.024], [4.621, 7.228, 5.613], [2.616, 3.124, 9.93], [8.967, 0.831, 7.292], [4.116, 7.209, 12.362], [5.782, 8.076, 10.494], [2.979, 3.402, 11.482], [7.81, 8.662, 6.91], [7.625, 8.585, 8.543], [8.343, 6.741, 10.635], [3.161, 6.372, 11.325], [6.596, 9.176, 9.642], [8.011, 5.58, 8.336], [2.859, 3.557, 5.875], [8.404, 7.239, 6.381], [8.294, 6.684, 12.253], [5.014, 1.647, 7.351], [10.599, 8.92, 14.131], [9.858, 2.735, 12.119], [6.356, 9.006, 6.278], [0.539, 3.223, 8.073], [4.599, 8.04, 8.076], [6.016, 2.575, 11.313], [9.4, 4.379, 10.208], [6.693, 6.698, 12.593], [5.016, 5.669, 6.027], [3.93, 6.607, 8.503], [7.348, 10.084, 10.767], [1.235, 7.391, 9.331], [2.697, 4.942, 11.939], [9.648, 1.973, 6.344], [4.716, 5.544, 7.605], [0.853, 1.024, 10.465], [10.43, 6.488, 9.06], [6.643, 5.344, 5.943], [5.637, 10.237, 8.866], [2.336, 6.854, 8.26], [2.965, 3.714, 7.487], [6.07, 1.26, 8.498], [7.278, 3.561, 11.448], [5.625, 7.782, 12.082], [10.417, 3.417, 6.554], [4.815, 8.59, 6.547], [9.804, 9.505, 12.866], [9.85, 0.458, 8.587], [9.961, 9.493, 11.162], [5.827, 3.597, 16.418], [1.955, 2.467, 12.329], [1.845, 7.175, 10.844], [3.967, 4.629, 5.28], [7.546, 1.38, 7.851], [0.984, 8.976, 9.152], [6.967, 10.363, 12.33], [3.644, 0.997, 6.762], [3.87, 9.921, 6.332], [9.304, 4.615, 6.323], [4.58, 3.162, 11.86], [1.226, 3.705, 5.572], [9.051, 5.812, 9.535], [8.851, 3.916, 11.658], [8.76, 9.914, 6.505], [3.258, 1.998, 5.515], [0.107, 10.192, 9.831], [5.897, 9.218, 12.823], [5.843, 2.195, 9.775], [8.965, 5.223, 12.659], [0.299, 0.486, 13.01], [2.073, 2.758, 8.439], [11.071, 2.178, 18.296], [3.937, 8.873, 22.117], [9.301, 3.469, 18.522], [9.151, 7.494, 20.217], [2.184, 7.758, 22.402], [3.929, 7.424, 18.338], [10.928, 9.934, 18.291], [9.036, 6.194, 15.806], [7.346, 3.566, 14.292], [9.201, 4.977, 19.963], [5.645, 2.251, 20.212], [10.846, 7.397, 18.183], [3.919, 0.844, 19.798], [3.953, 6.073, 19.819], [5.634, 10.231, 20.02], [10.935, -0.155, 23.505], [9.184, 3.943, 23.931], [5.683, 3.942, 23.939], [5.773, 8.71, 16.471], [9.186, 1.137, 23.88], [2.187, 9.197, 23.929], [5.741, 7.474, 20.211], [7.49, 4.697, 18.131], [2.119, 7.472, 20.211], [10.934, 8.873, 22.116], [9.183, 9.195, 23.931], [5.684, 6.386, 23.882], [3.936, 5.093, 23.507], [10.932, 1.096, 21.92], [3.937, -0.158, 23.508], [2.182, 6.387, 23.874], [9.186, 10.244, 20.087], [2.181, 1.138, 23.878], [10.945, 0.833, 19.817], [10.939, 6.085, 19.768], [9.218, 2.252, 20.222], [7.435, -0.157, 23.507], [3.937, 3.623, 22.116], [9.183, 2.507, 22.405], [7.436, 9.928, 18.316], [7.431, 3.624, 22.118], [3.936, 1.096, 21.925], [5.685, 9.194, 23.934], [2.205, 3.504, 18.748], [7.429, 6.347, 21.925], [7.431, 7.373, 18.162], [7.432, 8.874, 22.115], [2.214, 2.244, 20.308], [10.934, 6.345, 21.921], [9.183, 7.758, 22.405], [7.433, 5.092, 23.509], [2.148, 8.729, 18.565], [3.863, 9.954, 18.206], [9.22, 8.828, 18.621], [5.706, 4.945, 19.917], [5.591, 8.801, 18.54], [2.187, 3.945, 23.931], [3.936, 6.346, 21.924], [5.688, 1.137, 23.884], [2.191, 10.219, 20.048], [9.186, 6.384, 23.875], [5.655, 3.457, 18.471], [7.442, 6.063, 19.775], [10.936, 3.621, 22.116], [5.685, 7.756, 22.406], [2.186, 2.507, 22.404], [10.936, 5.093, 23.504], [9.177, 3.292, 16.476], [7.412, 0.843, 19.838], [7.428, 2.159, 18.315], [5.684, 2.506, 22.408], [7.433, 1.098, 21.924], [8.944, 7.97, 12.854], [10.818, 7.682, 15.737], [3.134, 0.253, 15.73], [6.393, 6.178, 15.355], [3.449, 3.144, 14.805], [1.361, 6.256, 14.965], [11.078, 3.956, 14.716], [2.197, 4.952, 20.146], [3.825, 6.258, 15.894], [5.563, 0.963, 14.972], [7.642, 4.619, 15.902], [8.061, 0.88, 15.939], [11.064, 4.676, 18.217], [5.314, 2.824, 14.499], [3.852, 2.178, 18.236], [8.335, 10.386, 13.181], [3.842, 4.705, 18.201], [7.434, 7.658, 16.132], [9.081, 8.846, 16.465], [2.037, 8.497, 16.487]]}, "run_times": ["melt and quench of 2 cells with the learned potential PET-MAD, 64 runs (164 atoms): 1,951 to 5,797 s each on 4 vCPUs (AMD EPYC, Intel Xeon).", "r²SCAN relaxation, 128 runs (164 atoms): 260 to 1,866 s each on 16 vCPUs (AMD EPYC, Intel Xeon).", "HSE06 single point, 4 runs (164 atoms): 632 to 1,075 s each on 16 vCPUs (AMD EPYC, Intel Xeon)."]}